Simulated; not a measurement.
{"formula": "Ca4SbAsO", "space_group": "I4mm", "property": "electric field gradients and quadrupole couplings", "method": {"name": "r²SCAN", "program": "dft", "known_error": "In our tests on 74 crystals, 83 quadrupole couplings of various elements lay typically 10% from the measured ones, and within 25% four times in five, though small ones can be far off."}, "notes": ["The gradients are for atoms at rest. Vzz is the tensor's principal value of largest size. A coupling is the size of eQVzz/h, for the isotope's tabulated quadrupole moment Q (Stone, IAEA, INDC(NDS)-0833, 2021). A site's number counts its element's sites in the structure's order.", "Spin–orbit coupling is left out, which can move the gradients at and beside Sb. In our tests it moved some heavy elements' by next to nothing, and Bi's in Bi₂Se₃ by over half.", "The remaining notes are on the crystal's structure and ground state.", "The gap in r²SCAN is typically 20 to 30% too narrow, by our tests.", "With spin–orbit coupling a gap in r²SCAN is usually too narrow, so it needn't be nearer the real one than the gap without."], "structure": {"cell": {"a": 4.594, "c": 16.121}, "sites": [["Ca", "2a", 0, 0, 0], ["Ca", "2a", 0, 0, 0.3458], ["Ca", "4b", 0, 0.5, 0.1581], ["Sb", "2a", 0, 0, 0.8026], ["As", "2a", 0, 0, 0.5286], ["O", "2a", 0, 0, 0.1462]], "relaxed_in": "r²SCAN", "starting_structure": "a calculated one, made by putting other elements into a structure from the Materials Project or the Crystallography Open Database and relaxing it with the learned potential PET-OMat"}, "values": {"sites": {"Ca1": {"Vzz_1e21_V_per_m2": -3.56, "asymmetry": 0.0, "isotope": "43Ca", "quadrupole_coupling_size_MHz": 3.51, "highest_NQR_line_MHz": 0.753}, "Ca2": {"Vzz_1e21_V_per_m2": 0.21, "asymmetry": 0.0, "isotope": "43Ca", "quadrupole_coupling_size_MHz": 0.206, "highest_NQR_line_MHz": 0.044}, "Ca3": {"Vzz_1e21_V_per_m2": -5.48, "asymmetry": 0.14, "isotope": "43Ca", "quadrupole_coupling_size_MHz": 5.41, "highest_NQR_line_MHz": 1.16}, "Sb": {"Vzz_1e21_V_per_m2": -1.75, "asymmetry": 0.0, "isotope": "121Sb", "quadrupole_coupling_size_MHz": 22.9, "highest_NQR_line_MHz": 6.87}, "As": {"Vzz_1e21_V_per_m2": -2.93, "asymmetry": 0.0, "Vzz_axis": "along c (towards a neighbouring Ca)", "isotope": "75As", "quadrupole_coupling_size_MHz": 22.0, "highest_NQR_line_MHz": 11.0}, "O": {"Vzz_1e21_V_per_m2": 2.29, "asymmetry": 0.0, "isotope": "17O", "quadrupole_coupling_size_MHz": 1.42, "highest_NQR_line_MHz": 0.426}}}, "ground_state": {"method": "r²SCAN", "program": "dft", "energy_above_hull_meV_per_atom": 1, "magnetic_order": "none"}, "notes_on_the_results": {"notes": ["By Löwdin's projections, As's p orbital along the axis of Vzz holds 1.45 electrons, and the two across it 1.43 each on average. These counts move charge from anions to cations, so they compare only between sites with like neighbours, and to about 0.03 electron. In our tests an imbalance of under 0.2 electron followed the gradient poorly."]}, "run_times": {"this_property": ["r²SCAN single point with electric field gradients (7 atoms, 243 k-points): 9 s on 4 vCPUs (AMD EPYC).", "r²SCAN single point (7 atoms, 243 k-points): 12 s on 4 vCPUs (AMD EPYC).", "Together these used 84 vCPU-seconds."]}}